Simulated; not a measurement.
{"formula": "ScSn5", "space_group": "Cmmm", "property": "Bader charges", "method": {"name": "r²SCAN, with Bader's analysis of the density", "program": "our DFT code", "known_error": "In our tests on over 100 crystals, our DFT code's and VASP's mean charges of an element differed by 0.01 e in the median, and by about 0.3 e at most, in perchlorates, where our DFT code's match a calculation with all the electrons."}, "notes": ["Sites are numbered by element in the order of the structure's list, and are given only where an element's atoms differ by 0.05 e or more.", "A Bader charge is not an oxidation state: in a salt it's usually smaller, and in an alloy it also counts how the atoms share the space.", "Our own script averages the atoms' charges, and gives any maximum of the density on a bond between two like atoms of a non-metal or metalloid to those atoms.", "Electrons between the atoms, as in an electride, count as an atom's unless the density has a maximum there.", "The values leave out spin–orbit coupling.", "The remaining notes are on the crystal's structure and ground state.", "r²SCAN puts grey tin, the reference for Sn, about 0.1 eV per atom too far below white tin, the metal (against the real difference in Mehl et al., arXiv:2010.07168). So a metal's formation energy can be about 0.1 eV too high for each Sn atom, as our fit to measured intermetallics also finds, with a wide scatter. That changes its energy above the hull only where elemental Sn is a competing phase."], "caution": "The crystal's structure or ground state is in some doubt; see the notes after the results.", "values": {"mean_charges_e": {"Sc": 1.42, "Sn": -0.28}, "charges_of_unlike_sites_e": {"Sn1": -0.73, "Sn2": -0.26, "Sn3": -0.08}, "mean_basin_volumes_Å3": {"Sc": 13.4, "Sn": 28.1}}, "structure": {"cell": {"a": 4.325, "b": 15.777, "c": 4.504}, "sites": [["Sc", "2a", 0, 0, 0], ["Sn", "2c", 0.5, 0, 0.5], ["Sn", "4i", 0, 0.3486, 0], ["Sn", "4j", 0, 0.1644, 0.5]], "relaxed_in": "r²SCAN", "starting_structure": "a calculated one from the Alexandria database"}, "ground_state": {"method": "r²SCAN", "program": "our DFT code", "energy_above_hull_meV_per_atom": 173, "magnetic_order": "none"}, "notes_on_the_results": {"notes": ["The remaining notes are on the crystal's structure and ground state.", "Started from a learned potential's guess instead, DFT relaxes the crystal into another form, with space group Cmmm and 26.25 Å³ per atom, which is 9 meV per atom lower, and which the energy above the hull doesn't count."]}, "run_times": {"this_property": ["Our DFT code, r²SCAN single point with Bader charges (6 atoms, 540 k-points): 32 s on 4 vCPUs (Intel Xeon)."]}}